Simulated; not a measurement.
{"material": "amorphous Si₁₇Se₈₃", "nominal_atomic_percent": {"Se": 83.0, "Si": 17.0}, "how_its_cells_were_made": "A learned potential (a NEP) cooled 6 melts of about 100 atoms (starting temperature 1200 K) at 0.7 K/ps, under 0.3 GPa, and another, PET-MAD, annealed them. VASP, in r²SCAN+rVV10 without spin, then relaxed each glass's atoms and volume at 0 K. The melts were cooled under a load, which was chosen to bring six trial glasses near their measured densities. So fast a quench leaves more disorder than a real glass has, and the composition may really crystallise or unmix.", "cell": "Number 3 of 6. One cell's values scatter about the glass's.", "atoms_in_the_cell": {"Se": 83, "Si": 17}, "structure": {"method": "A learned potential's quench, last relaxed in r²SCAN+rVV10 by our DFT code.", "cubic_cell_side_angstrom": 14.757, "positions_angstrom": {"Se": [[0.09, 11.78, 4.08], [13.62, 13.42, 10.06], [13.81, 6.39, 10.72], [12.27, 9.71, 8.58], [6.97, 8.56, 13.73], [7.83, 14.25, 4.95], [3.26, 2.15, 11.57], [3.13, 12.02, 6.46], [14.7, 6.22, 1.63], [8.4, 6.86, 10.17], [10.79, 2.14, 5.65], [0.35, 14.03, 3.45], [11.95, 5.62, 4.3], [2.72, 14.5, 14.34], [2.93, 4.28, 8.48], [12.86, 11.86, 11.63], [10.46, 14.1, 8.22], [4.21, 10.2, 9.26], [6.0, 12.64, 10.81], [2.8, 8.97, 4.17], [13.88, 0.47, 7.03], [11.52, 8.46, 1.87], [1.51, 8.49, 7.63], [6.81, 0.83, 12.7], [6.18, 10.58, 12.81], [3.45, 7.6, 0.02], [14.51, 11.69, 6.4], [13.65, 0.49, 0.01], [5.77, 12.05, 14.61], [3.44, 12.27, 14.66], [4.48, 7.03, 11.17], [0.05, 12.27, 12.94], [10.2, 7.11, 13.39], [12.16, 11.34, 6.91], [10.0, 0.12, 1.88], [14.1, 5.84, 8.43], [13.77, 9.01, 14.0], [6.73, 12.18, 5.19], [6.89, 11.85, 7.5], [11.64, 3.99, 2.64], [10.26, 1.04, 13.17], [6.2, 7.6, 2.71], [11.92, 5.66, 14.1], [7.28, 2.59, 4.24], [12.57, 12.09, 1.05], [9.53, 12.55, 13.81], [3.09, 2.62, 4.94], [7.79, 14.04, 11.22], [8.77, 1.0, 8.45], [4.14, 4.75, 2.6], [2.64, 14.26, 2.99], [4.46, 13.98, 9.51], [0.83, 12.37, 9.37], [1.03, 5.94, 11.83], [8.65, 3.73, 11.41], [8.6, 4.5, 7.4], [14.2, 2.78, 6.59], [10.55, 7.34, 11.04], [9.01, 8.7, 7.07], [10.09, 10.22, 13.7], [3.85, 0.35, 4.79], [2.33, 7.92, 11.44], [11.09, 7.87, 7.62], [9.46, 3.25, 13.51], [5.77, 1.94, 7.47], [1.87, 0.26, 12.22], [6.13, 5.33, 14.28], [13.96, 8.62, 4.57], [1.59, 11.39, 11.46], [4.63, 8.78, 5.67], [14.69, 2.65, 10.39], [12.57, 1.21, 12.82], [6.44, 2.74, 11.46], [9.28, 11.54, 2.76], [14.53, 2.35, 1.12], [0.96, 5.67, 5.11], [7.85, 8.87, 9.17], [5.57, 5.48, 6.0], [11.74, 13.49, 4.7], [11.47, 3.22, 9.4], [7.95, 4.63, 3.24], [13.3, 2.38, 3.1], [2.35, 0.83, 8.09]], "Si": [[2.07, 2.51, 9.65], [3.3, 9.84, 7.21], [9.64, 13.57, 3.74], [13.59, 3.6, 8.61], [14.02, 6.48, 3.78], [10.0, 2.73, 7.7], [5.19, 7.19, 13.35], [11.98, 10.04, 0.26], [10.36, 12.76, 1.13], [1.19, 7.93, 5.44], [6.84, 3.57, 6.25], [12.98, 7.3, 0.55], [4.95, 6.34, 1.21], [4.69, 12.18, 8.15], [5.95, 5.59, 3.74], [3.57, 2.53, 7.16], [11.65, 0.2, 6.44]]}}, "density": {"method": "The volume that VASP's r²SCAN+rVV10 gave after the learned potential's quench.", "known_error": "It was about 4% under the measured density in 32 chalcogenide glasses and films.", "g_per_cm3": 3.63}, "thermal_conductivity": {"method": "Calculated by the harmonic theory of Allen and Feldman, in r²SCAN+rVV10 without spin, by our plane-wave PAW DFT code. That relaxed the cell's atoms again at its volume, to 0.003 eV/Å, and found its force constants by perturbation theory, at 300 eV and Γ. They were interpolated to 4×4×4 wavevectors, with the long-ranged forces of the Born charges. A mode's diffusivity sums its couplings to the others by the heat flux, and we gave that sum's delta function a Gaussian's standard deviation of 0.41 meV, which is four spacings of the lower half of the modes. The modes have Bose–Einstein statistics, and the structure is frozen at every temperature. Anharmonicity, the long free paths of sound waves, any electrons' heat and a film's interfaces are left out.", "known_error": "It usually reads low, and it failed its check on changes. For about 35 chalcogenide glasses and films at room temperature, it gave a median of about 0.75 of the measured value, and 0.6 to 1.15 for eight in ten. Most bulk selenides read about 0.7, as did Ge₂Sb₂Te₅, the best-measured film, while one laboratory's films and two Te-rich glasses mostly read high. It followed the changes among bulk Ge–Ga–Se glasses, but among like tellurides it did worse than assuming none. Other temperatures are unchecked, and many such glasses soften or crystallise below 600 K.", "cautions": ["Some of these results are doubtful; see the notes after them."], "at_300_k_w_per_m_k": 0.13, "along_x_y_and_z_at_300_k_w_per_m_k": [0.14, 0.122, 0.127], "by_temperature_w_per_m_k": {"100 K": 0.116, "150 K": 0.123, "200 K": 0.126, "250 K": 0.129, "300 K": 0.13, "400 K": 0.131, "500 K": 0.132, "600 K": 0.133}, "notes_on_the_results": {"cautions": ["In this cell, some interpolated modes away from Γ are imaginary, and are left out."]}}, "dielectric_response": {"method": "Perturbation theory in r²SCAN+rVV10 by our DFT code, on one shifted k-point, with the ions' part from the harmonic modes at Γ. One soft mode can dominate that part in a cell.", "known_error": "These weren't checked against measurements, and defect levels in a quenched cell's gap can inflate them. In 99 chalcogenide cells the electronic constant was a median 6% above that of a method in VASP, and the static one 9%.", "electronic_dielectric_constant": 5.41, "static_dielectric_constant": 6.55, "mean_born_charges_e": {"Se": -0.46, "Si": 2.26}}, "run_times": ["r²SCAN+rVV10 relaxation, perturbation theory with a field and Allen–Feldman sums in our DFT code (100 atoms): 1,256 s on 16 vCPUs (AMD EPYC)."]}